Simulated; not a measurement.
{"formula": "C11H6Li2N6O", "space_group": "Ima2", "property": "spin–orbit splittings at the band edges", "method": {"name": "r²SCAN with spin–orbit coupling", "program": "dft", "known_error": "In our tests on 11 semiconductors with no atom heavier than tellurium, r²SCAN's split-off energies were typically 5% under the measured ones (in Carrier and Wei, arXiv:cond-mat/0403409), while its gaps are usually too narrow, and its spin splittings have had only one test against measurement (Sakano et al., arXiv:1205.3005)."}, "notes": ["The bands, and so the gap, were made self-consistent with spin–orbit coupling, with no atom moved.", "Coordinates of k are in the reciprocal axes of the conventional cell.", "The remaining notes are on the crystal's structure and ground state.", "The gap in r²SCAN+rVV10 is typically 20 to 30% too narrow, by our tests."], "values": {"r²SCAN_gap_without_the_coupling_eV": 3.15, "r²SCAN_gap_with_the_coupling_eV": 3.15, "valence_top_at": "near k = (0, 0.17, 0)", "conduction_bottom_at": "zone-boundary point k = (0, 0, 1)", "valence_spin_splitting_meV": 0, "valence_spin_splitting_coefficient_α_eV_Å": "under 0.05", "conduction_spin_splitting_meV": 0, "conduction_spin_splitting_coefficient_α_eV_Å": "under 0.05"}, "structure": {"cell": {"a": 7.938, "b": 11.326, "c": 14.631}, "sites": [["Li", "4b", 0.25, 0.1838, 0], ["Li", "4b", 0.25, 0.2161, 0.3062], ["C", "4b", 0.25, 0.0291, 0.8247], ["C", "4b", 0.25, 0.0209, 0.7225], ["C", "4b", 0.25, 0.5244, 0.9147], ["C", "4b", 0.25, 0.5353, 0.63], ["C", "4b", 0.25, 0.5847, 0.3754], ["C", "4b", 0.25, 0.6364, 0.6845], ["C", "4b", 0.25, 0.6293, 0.9653], ["C", "8c", 0.0977, 0.6827, 0.7156], ["C", "8c", 0.097, 0.6834, 0.9873], ["O", "4b", 0.25, 0.1244, 0.8652], ["N", "4b", 0.25, 0.0483, 0.0844], ["N", "4b", 0.25, 0.0624, 0.3727], ["N", "8c", 0.0292, 0.221, 0.2415], ["N", "8c", 0.0309, 0.2283, 0.5036], ["H", "4b", 0.25, 0.1066, 0.6893], ["H", "4b", 0.25, 0.5705, 0.4488], ["H", "8c", 0.14, 0.6368, 0.3551], ["H", "8c", 0.1407, 0.5308, 0.2007]], "relaxed_in": "r²SCAN+rVV10", "starting_structure": "a calculated one from the Materials Cloud three-dimensional crystals database, as copied in the data set Massive Atomic Diversity"}, "ground_state": {"method": "r²SCAN+rVV10", "program": "dft", "energy_above_hull_meV_per_atom": 317, "magnetic_order": "none"}, "notes_on_the_results": {"notes": ["Without the coupling, neither edge is a threefold level that lies clear of the other bands, so no split-off energy is given.", "Spins at the valence edge: the band's two branches lie within 1 meV of each other. Near Γ they have no splitting that is linear in k, or one with a coefficient under 0.05 eV Å.", "Spins at the conduction edge: the band's two branches lie within 1 meV of each other. Near the zone-boundary point k = (0, 0, 1) they have no splitting that is linear in k, or one with a coefficient under 0.05 eV Å."]}, "run_times": {"this_property": ["r²SCAN single point, 2 runs (52 atoms): 8 s (3×3×3 k-mesh) and 15 s (72 k-points) on 16 vCPUs (AMD EPYC).", "r²SCAN single point with band energies, 2 runs (52 atoms, 3×3×3 k-mesh): 13 s (bands at 9 k-points) and 25 s (bands at 35 k-points) on 16 vCPUs (AMD EPYC).", "r²SCAN+SOC single point with band energies (52 atoms, 3×3×3 k-mesh, with a search for the band edges over many further k-points): 1.7 min on 16 vCPUs (AMD EPYC).", "Together these used 44 vCPU-minutes."]}}